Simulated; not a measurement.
{"material": "Bi₂Te₂S on PdS₂", "family": "stacked monolayers of unlike semiconductors", "design": {"first": "PdS2", "second": "Bi2Te2S"}, "what": "The band offsets of one monolayer on another. The barrier for an electron is the second sheet's conduction edge less the first's, and for a hole the first's valence edge less the second's. Where a sheet's two faces are of different elements, the one named last faces the other sheet. A polar sheet's free structure may be given either way up. No sheet's stability was tested. Structures are Cartesian, in Å.", "method": "The programs are VASP 6.6.1 (our patched build r9) and our DFT code, both without spin polarisation. Each free sheet is relaxed in r²SCAN+rVV10 in VASP, within its structure type, after a rough relaxation in PBEsol. Its band edges against the vacuum are from HSE06 in VASP, plus a shift by spin–orbit coupling. Its r²SCAN edges, which are given for comparison, are also VASP's, without the coupling. For PdS₂, the spin–orbit shift is from r²SCAN in VASP. For Bi₂Te₂S, the spin–orbit shift is the difference between HSE06's bands with and without the coupling, in our DFT code. That sheet's bands are then interpolated onto a finer k-mesh, with the help of r²SCAN's bands with the coupling, also from our DFT code. A slightly strained common cell gives the spacing, the binding and the dipole that joining makes, which is added to the offsets. The stack is relaxed in r²SCAN+rVV10 in VASP, with no dipole correction, and then in our DFT code, with a dipole correction, to forces of 0.03 eV/Å. Its binding and dipole are from single points in r²SCAN+rVV10 in our DFT code, with a dipole correction and without spin–orbit coupling. The common cell stands for a twisted or incommensurate stack, on which the spacing and binding depend. The sheets' mixing of states and screening of each other are left out, as are excitons, and an alloy is one ordered cell. The check against measurements used only VASP, with spin–orbit shifts from r²SCAN, so the steps in our DFT code are untested against measurement.", "check_against_measurements": {"summary": "No barrier for electrons was scored against a measurement in this family. Five between dichalcogenides of Mo, W or Pt were missed by 0.07 eV on average (Baranowski 2017, Li 2021, Catanzaro 2023, Zhao 2024, Zhang 2025). The one that was found for another sheet, from MoS₂ into BN, is converted from two measurements for holes that disagree (Xing 2020, Huberich 2026), and the calculation is 1.3 eV under their mean. The barrier for holes failed its check, mostly through doubtful measurements that it missed by up to 2.8 eV, as from WSe₂ into SnS₂ (Zribi 2019). It was 0.4 to 0.5 eV too small into BN from three dichalcogenides (Ulstrup 2019, Sushko 2020, Magorrian 2022), and 0.4 too large from MoSe₂ into PbI₂ (Xiao 2020). From WS₂ into GaS it is 0.97 eV, against 0.58 for stoichiometric GaS and 0.92 for a sulphur-poor film (Lu 2021). The least change below is a guess from those misses. No binding energy was checked.", "properties": {"barrier for electrons": {"bar": "unchecked", "least_change_taken_as_resolved": "0.6 eV"}}, "failed": {"barrier for holes": "an error in a change of 1.12 eV, against a bar of 0.35 and 1.07 for predicting no change, mostly through three doubtful measurements among nine"}}, "caution": "Some of these results are doubtful; see the notes after them.", "first": {"name": "PdS2", "formula": "PdS2", "structure_type": "pentagons, like PdSe₂", "edges_against_the_facing_vacuum_eV": {"r2SCAN": {"valence": -5.717, "conduction": -4.298}, "HSE06": {"valence": -6.219, "conduction": -3.982}, "HSE06_with_spin_orbit_shift": {"valence": -6.212, "conduction": -3.998}}, "edges_in_this_cell's_zone": ["0.41 Å⁻¹ from Γ", "0.81 Å⁻¹ from Γ"], "gap_eV": 2.214, "least_direct_gap_eV": 2.674, "vacuum_rise_from_far_to_facing_side_eV": -0.0, "before_relaxing": {"symbols": ["Pd", "Pd", "S", "S", "S", "S"], "cell": [[5.4168, 0.0, 0.0], [0.0, 5.5388, 0.0], [0.0, 0.0, 15.3176]], "positions": [[0.0, 0.0, 7.6588], [2.7084, 2.7694, 7.6588], [2.112552, -0.636962, 7.0], [-2.112552, 0.636962, 8.3176], [0.595848, 2.132438, 7.0], [-0.595848, -2.132438, 8.3176]]}, "relaxed": {"symbols": ["Pd", "Pd", "S", "S", "S", "S"], "cell": [[5.40475, 0.0, 0.0], [0.0, 5.522563, 0.0], [0.0, 0.0, 15.2937]], "positions": [[0.0, 0.0, 7.64685], [2.702375, 2.761282, 7.64685], [2.150235, 4.914822, 7.0], [3.254515, 0.607741, 8.2937], [0.55214, 2.15354, 7.0], [4.85261, 3.369023, 8.2937]]}}, "second": {"name": "Bi2Te2S", "formula": "Bi2Te2S", "structure_type": "five planes, like Bi₂Te₃", "edges_against_the_facing_vacuum_eV": {"r2SCAN": {"valence": -5.664, "conduction": -4.424}, "HSE06": {"valence": -5.842, "conduction": -4.404}, "HSE06_with_spin_orbit_shift": {"valence": -5.607, "conduction": -5.032}}, "edges_in_this_cell's_zone": ["0.12 Å⁻¹ from Γ", "Γ"], "gap_eV": 0.576, "least_direct_gap_eV": 0.724, "vacuum_rise_from_far_to_facing_side_eV": 0.0, "before_relaxing": {"symbols": ["Te", "Bi", "S", "Bi", "Te"], "cell": [[4.5, 0.0, 0.0], [-2.25, 3.897114, 0.0], [0.0, 0.0, 18.231097]], "positions": [[0.0, 0.0, 7.0], [0.0, 2.598076, 8.5], [2.25, 1.299038, 9.115549], [0.0, 0.0, 9.731097], [0.0, 2.598076, 11.231097]]}, "relaxed": {"symbols": ["Te", "Bi", "S", "Bi", "Te"], "cell": [[4.242655, 0.0, 0.0], [-2.121328, 3.674247, 0.0], [0.0, 0.0, 21.050007]], "positions": [[0.0, 0.0, 7.0], [0.0, 2.449498, 8.779352], [2.121328, 1.224749, 10.525004], [-0.0, 0.0, 12.270655], [0.0, 2.449498, 14.050007]]}}, "alignment": "type I, with both carriers lowest in Bi₂Te₂S", "barriers_from_first_into_second_eV": {"electron": -1.073, "hole": -0.566}, "stack": {"principal_strains": [[0.028, -0.0051], [0.0052, -0.0259]], "spacing_A": 3.24, "rigid_binding_meV_per_A2": 15.61, "rise_of_second_sheet_by_the_dipole_eV": -0.039, "before_relaxing": {"symbols": ["Pd", "Pd", "S", "S", "S", "S", "Pd", "Pd", "S", "S", "S", "S", "Pd", "Pd", "S", "S", "S", "S", "Pd", "Pd", "S", "S", "S", "S", "Pd", "Pd", "S", "S", "S", "S", "Pd", "Pd", "S", "S", "S", "S", "Te", "Bi", "S", "Bi", "Te", "Te", "Bi", "S", "Bi", "Te", "Te", "Bi", "S", "Bi", "Te", "Te", "Bi", "S", "Bi", "Te", "Te", "Bi", "S", "Bi", "Te", "Te", "Bi", "S", "Bi", "Te", "Te", "Bi", "S", "Bi", "Te", "Te", "Bi", "S", "Bi", "Te", "Te", "Bi", "S", "Bi", "Te", "Te", "Bi", "S", "Bi", "Te", "Te", "Bi", "S", "Bi", "Te", "Te", "Bi", "S", "Bi", "Te"], "cell": [[12.436742, 0.0, 0.0], [4.41628, 14.728113, 0.0], [0.0, 0.0, 25.835707]], "positions": [[11.971395, 12.273427, 7.64685], [10.867325, 8.591399, 7.64685], [12.408558, 6.927741, 7.0], [9.326091, 10.255057, 8.2937], [12.51523, 10.108237, 7.0], [9.219419, 7.074561, 8.2937], [7.089767, 9.818742, 7.64685], [5.985698, 6.136713, 7.64685], [7.526931, 4.473056, 7.0], [4.444464, 7.800371, 8.2937], [7.633603, 7.653551, 7.0], [4.337792, 4.619876, 8.2937], [9.763255, 4.909371, 7.64685], [8.659185, 1.227342, 7.64685], [14.616698, 14.291797, 7.0], [7.117951, 2.891001, 8.2937], [10.30709, 2.744181, 7.0], [11.427559, 14.438618, 8.2937], [2.20814, 7.364056, 7.64685], [1.10407, 3.682028, 7.64685], [2.645303, 2.01837, 7.0], [11.999579, 5.345686, 8.2937], [2.751976, 5.198866, 7.0], [11.892906, 2.16519, 8.2937], [4.881627, 2.454685, 7.64685], [8.193838, 13.500769, 7.64685], [9.735071, 11.837112, 7.0], [2.236324, 0.436315, 8.2937], [5.425463, 0.289495, 7.0], [6.545932, 11.983932, 8.2937], [0.0, 0.0, 7.64685], [3.31221, 11.046084, 7.64685], [4.853443, 9.382427, 7.0], [14.207719, 12.709742, 8.2937], [4.960116, 12.562922, 7.0], [14.101046, 9.529247, 8.2937], [6.731395, 11.216084, 18.835707], [8.781627, 9.988741, 17.056355], [6.686279, 8.761398, 15.310703], [6.731395, 11.216084, 13.565052], [8.781627, 9.988741, 11.7857], [10.876976, 11.216084, 18.835707], [12.927208, 9.988741, 17.056355], [10.831859, 8.761398, 15.310703], [10.876976, 11.216084, 13.565052], [12.927208, 9.988741, 11.7857], [15.022557, 11.216084, 18.835707], [4.636047, 9.988741, 17.056355], [14.97744, 8.761398, 15.310703], [15.022557, 11.216084, 13.565052], [4.636047, 9.988741, 11.7857], [4.59093, 7.534056, 18.835707], [6.641162, 6.306713, 17.056355], [4.545813, 5.07937, 15.310703], [4.59093, 7.534056, 13.565052], [6.641162, 6.306713, 11.7857], [8.736511, 7.534056, 18.835707], [10.786743, 6.306713, 17.056355], [8.691394, 5.07937, 15.310703], [8.736511, 7.534056, 13.565052], [10.786743, 6.306713, 11.7857], [12.882092, 7.534056, 18.835707], [2.495582, 6.306713, 17.056355], [12.836975, 5.07937, 15.310703], [12.882092, 7.534056, 13.565052], [2.495582, 6.306713, 11.7857], [2.450465, 3.852028, 18.835707], [4.500697, 2.624685, 17.056355], [2.405348, 1.397342, 15.310703], [2.450465, 3.852028, 13.565052], [4.500697, 2.624685, 11.7857], [6.596046, 3.852028, 18.835707], [8.646278, 2.624685, 17.056355], [6.550929, 1.397342, 15.310703], [6.596046, 3.852028, 13.565052], [8.646278, 2.624685, 11.7857], [10.741627, 3.852028, 18.835707], [12.791858, 2.624685, 17.056355], [10.69651, 1.397342, 15.310703], [10.741627, 3.852028, 13.565052], [12.791858, 2.624685, 11.7857], [0.31, 0.17, 18.835707], [6.776512, 13.67077, 17.056355], [4.681163, 12.443427, 15.310703], [0.31, 0.17, 13.565052], [6.776512, 13.67077, 11.7857], [4.455581, 0.17, 18.835707], [10.922093, 13.67077, 17.056355], [8.826744, 12.443427, 15.310703], [4.455581, 0.17, 13.565052], [10.922093, 13.67077, 11.7857], [8.601161, 0.17, 18.835707], [15.067673, 13.67077, 17.056355], [12.972324, 12.443427, 15.310703], [8.601161, 0.17, 13.565052], [15.067673, 13.67077, 11.7857]]}, "relaxed": {"symbols": ["Pd", "Pd", "S", "S", "S", "S", "Pd", "Pd", "S", "S", "S", "S", "Pd", "Pd", "S", "S", "S", "S", "Pd", "Pd", "S", "S", "S", "S", "Pd", "Pd", "S", "S", "S", "S", "Pd", "Pd", "S", "S", "S", "S", "Te", "Bi", "S", "Bi", "Te", "Te", "Bi", "S", "Bi", "Te", "Te", "Bi", "S", "Bi", "Te", "Te", "Bi", "S", "Bi", "Te", "Te", "Bi", "S", "Bi", "Te", "Te", "Bi", "S", "Bi", "Te", "Te", "Bi", "S", "Bi", "Te", "Te", "Bi", "S", "Bi", "Te", "Te", "Bi", "S", "Bi", "Te", "Te", "Bi", "S", "Bi", "Te", "Te", "Bi", "S", "Bi", "Te", "Te", "Bi", "S", "Bi", "Te"], "cell": [[12.436742, 0.0, 0.0], [4.41628, 14.728113, 0.0], [0.0, 0.0, 25.706984]], "positions": [[11.650726, 12.124577, 7.582508], [10.577342, 8.451738, 7.648127], [12.123763, 6.791497, 7.065304], [9.037557, 10.125926, 8.181907], [12.205682, 9.957303, 6.954577], [8.950534, 6.965972, 8.38792], [6.791824, 9.682423, 7.717655], [5.67535, 6.00045, 7.833817], [7.235269, 4.382623, 7.189222], [4.105635, 7.648183, 8.381449], [7.314885, 7.499719, 7.15618], [4.017183, 4.462472, 8.389258], [9.459489, 4.776885, 7.795682], [8.343718, 1.086072, 7.71399], [14.332941, 14.184601, 7.125815], [6.777962, 2.700558, 8.338786], [9.981368, 2.618899, 7.130388], [11.089465, 14.287837, 8.197504], [1.900402, 7.209988, 7.704502], [0.804658, 3.537302, 7.727128], [2.338122, 1.909311, 7.066235], [11.70473, 5.179453, 8.326404], [2.45398, 5.049457, 7.100298], [11.584754, 2.032597, 8.374408], [4.561777, 2.312637, 7.696509], [7.893304, 13.372287, 7.634256], [9.42951, 11.742942, 6.918411], [1.938358, 0.285126, 8.317014], [5.087593, 0.181189, 6.952898], [6.281235, 11.851728, 8.325303], [16.543445, 14.589498, 7.782206], [3.004957, 10.905168, 7.723109], [4.566408, 9.26579, 7.133937], [13.842892, 12.521066, 8.295802], [4.641908, 12.434443, 7.130656], [13.781083, 9.380545, 8.236357], [6.868874, 11.339564, 18.680749], [8.932952, 10.07802, 16.895605], [6.826981, 8.830088, 15.130562], [6.9066, 11.273435, 13.377885], [9.001877, 10.029166, 11.638782], [11.022301, 11.33473, 18.670036], [13.101897, 10.087912, 16.881981], [10.993366, 8.800606, 15.138574], [11.074573, 11.282972, 13.453605], [13.092306, 10.065945, 11.601902], [15.166702, 11.342034, 18.67444], [4.8, 10.086466, 16.865207], [15.164265, 8.865492, 15.09456], [15.225889, 11.303057, 13.326891], [4.847138, 10.042188, 11.50788], [4.746211, 7.653691, 18.654598], [6.808312, 6.399299, 16.860653], [4.756311, 5.166708, 15.093989], [4.771921, 7.59929, 13.285232], [6.84411, 6.347776, 11.498162], [8.889305, 7.641368, 18.67682], [10.95382, 6.393361, 16.880485], [8.883528, 5.11753, 15.107653], [8.909479, 7.585996, 13.376566], [10.975765, 6.395444, 11.571858], [13.047423, 7.65074, 18.655516], [2.675275, 6.406301, 16.846631], [13.026882, 5.155956, 15.100365], [13.06901, 7.608903, 13.368928], [2.663006, 6.343508, 11.52278], [2.620267, 3.988013, 18.65395], [4.683463, 2.732257, 16.864239], [2.599187, 1.491927, 15.118993], [2.660866, 3.915406, 13.340668], [4.712338, 2.619349, 11.544097], [6.75739, 3.973255, 18.670103], [8.82438, 2.72652, 16.877994], [6.771625, 1.488755, 15.099463], [6.806558, 3.908764, 13.297374], [8.886311, 2.667088, 11.496702], [10.904413, 3.965556, 18.685859], [12.964742, 2.726209, 16.878776], [10.898907, 1.496171, 15.099282], [10.946339, 3.91296, 13.32138], [13.050943, 2.674965, 11.534779], [0.460224, 0.309428, 18.692214], [6.938627, 13.774335, 16.891509], [4.848712, 12.549737, 15.123608], [0.519672, 0.238723, 13.343021], [7.028318, 13.689831, 11.587349], [4.608041, 0.306007, 18.672924], [11.095984, 13.778925, 16.89566], [8.972181, 12.52598, 15.152532], [4.664774, 0.228002, 13.394883], [11.143315, 13.665601, 11.619417], [8.748517, 0.29216, 18.687608], [15.240911, 13.778257, 16.892101], [13.184024, 12.554035, 15.118995], [8.828132, 0.242298, 13.33762], [15.321165, 13.73683, 11.510498]]}}, "notes_on_the_results": {"warnings": ["One barrier is too near zero for this method to settle the type of alignment."]}, "run_times": ["HSE06 bands of a free sheet in our DFT code, on 12×12 k-points (5 atoms): 15 s on 16 vCPUs (AMD EPYC).", "HSE06 bands of a free sheet with spin–orbit coupling in our DFT code, on 12×12 k-points (5 atoms): 1,096 s on 16 vCPUs (Intel Xeon).", "r²SCAN bands of a free sheet with spin–orbit coupling in our DFT code, on 24×24 k-points (5 atoms): 25 s on 16 vCPUs (Intel Xeon).", "relaxation in r²SCAN+rVV10, in our DFT code (96 atoms): 165 s on 16 vCPUs (AMD EPYC).", "single point in r²SCAN+rVV10, in our DFT code, 3 runs (36 to 96 atoms): 16 to 68 s each on 16 vCPUs (AMD EPYC, Intel Xeon)."]}